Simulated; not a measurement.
{"property": "binding energies and charge levels of a defect pair", "host": "diamond", "formula": "C", "space_group": "Fd-3m", "defect": "an interstitial C next to an interstitial C", "symbol": "C_i–C_i", "method": "The defects' values and the gaps are calculated by DFT, and not measured. The main ones are the hybrid HSE06's, with r²SCAN's beside them where those were obtained. The program is the DFT code, a plane-wave PAW code, at 420 eV, with one mean-value k-point in each supercell. In every functional the cell is held at r²SCAN's lattice, and the host's sites and the distances between them are r²SCAN's. At each charge r²SCAN relaxed many starts in the small cell (sites, bonds made or broken, spins and random moves), and the best of those in the main cell. HSE06 then relaxed the best few at the charges that might be stable, with further starts where a carrier might settle on one atom. In the main cell the lowest states' energies add r²SCAN's change from that k-point to a 2×2×2 mesh. Charged cells have Kumagai and Oba's correction (Phys. Rev. B 89, 195205), by our own code, with the static permittivity. Band edges are the perfect crystal's in the same functional, a hybrid's from a coarse mesh plus r²SCAN's change to a fine one, and they aren't shifted to the measured gap. As a check of the size, r²SCAN's lowest structures were relaxed again in the large cell. There is no spin–orbit coupling, dispersion term or vibrational energy. Each run's spin is collinear and fixed. Open shells with no net spin were tried only on dangling bonds in a covalent crystal, or where some moments had turned over by themselves. Holes on separate anions were mostly tried only with parallel spins, so their net spin is undecided.", "known_error": "Against 60 measured levels of pairs, most of them in Si and none a deep one in an oxide, this method's HSE06 missed by 0.09 eV on average and by at most 0.42, so close levels or spins may be in the wrong order, and 14 of the 60 came out metastable or at or beyond a band's edge. Against 18 measured binding energies HSE06 missed by 0.21 eV on average and by at most 0.74, nearly always binding too strongly. Other functionals' values weren't checked against measurements. Levels in wide-gap oxides and nitrides are probably less sure, since they move with the share of exact exchange. The large cell moved about 95% of r²SCAN's levels and bindings by 0.09 eV or less, though it tends to move a layered host's further. Searching 61 defects again, with three times the random moves, found a lower state in HSE06 for 5 of them, by 0.2 to 0.5 eV, and at 7 of 183 stable charges.", "definitions": "The two parts are nearest neighbours of their kinds of site, and an interstitial lies beside its partner or on an atom beside it. A binding energy is the separate parts' energy less the pair's, so it's positive where they attract. At a fixed charge the parts share it in the cheapest way that their counted states allow, which may leave a hole (h⁺) or an electron (e⁻) to the crystal. At a given Fermi level each has its own stable charge, and electrons come and go at that level. A neutral defect is the lowest of its neutral state and its charged ones with their carriers given to the crystal, at the band's edge or self-trapped. Each charge has the lowest sites, shape and spin that were found for it, so a level may join states on unlike sites. Levels are thermodynamic. Stable charges, structures and unlabelled values are HSE06's. A level at or just beyond an edge is of a localised state, and may lie inside the real gap, above all where HSE06's is too narrow. Another functional's values are for the same charges, from its own valence band, and may lie outside its own gap. They're left out where no such state was obtained in it, or its lowest isn't counted. A state isn't counted if a carrier has over 30% of its weight spread on the far half of the atoms, so shallow, hydrogen-like levels are missing, and such a donor or acceptor shows as charged across the gap. Nor is one in which the host breaks down at an extreme charge, by joining its anions with more holes than the parts bring or by further atoms leaving their sites, though most that have a milder charge's shape do count, as do most pairs with v_O at +2. Such states weren't searched in full. A state's energy is its cell's less the perfect cell's, with its electrons exchanged at the valence band's top and no reservoir for its atoms. Its nearest atoms are in Å from its middle. An atom's moment is the spin in its share of the cell, which can be a neighbour's dangling bond's. A small v is a vacancy.", "notes_with_values_in_HSE06_unless_they_name_another_method": ["Some of these results are doubtful; see the notes after them."], "band_gap_eV": {"HSE06": 5.3, "r2SCAN": 4.36}, "binding_energies": {"at_fixed_charge": [{"reaction": "C_i(0) + C_i(+1) → C_i–C_i(+1)", "binding_eV": {"HSE06": 6.23, "r2SCAN": 5.89, "r2SCAN_in_the_large_cell": 5.94}}, {"reaction": "C_i(0) + C_i(0) → C_i–C_i(0)", "binding_eV": {"HSE06": 7.01, "r2SCAN": 6.56, "r2SCAN_in_the_large_cell": 6.57}}, {"reaction": "C_i(-1) + C_i(0) → C_i–C_i(-1)", "binding_eV": {"HSE06": 6.45, "r2SCAN": 6.15, "r2SCAN_in_the_large_cell": 6.14}}], "by_fermi_level_in_HSE06": [{"fermi_level": "the valence band's top", "reaction": "C_i(+1) + C_i(+1) + e⁻ → C_i–C_i(+1)", "binding_eV": {"HSE06": 5.13}}, {"fermi_level": "mid-gap", "reaction": "C_i(0) + C_i(0) → C_i–C_i(0)", "binding_eV": {"HSE06": 7.01}}, {"fermi_level": "the conduction band's bottom", "reaction": "C_i(-2) + C_i(-2) → C_i–C_i(-1) + 3 e⁻", "binding_eV": {"HSE06": 5.31}}], "between_neutral_defects_in_HSE06": {"binding_eV": {"HSE06": 7.01}, "with_their_carriers_in_the_crystal": []}}, "stable_charges_in_HSE06": [1, 0, -1], "charge_transition_levels": [{"transition": "(+1/0)", "above_valence_band_eV": {"HSE06": 0.32, "r2SCAN": -0.07, "r2SCAN_in_the_large_cell": -0.06}, "below_conduction_band_in_HSE06_eV": 4.98}, {"transition": "(0/-1)", "above_valence_band_eV": {"HSE06": 4.78, "r2SCAN": 4.08, "r2SCAN_in_the_large_cell": 4.08}, "below_conduction_band_in_HSE06_eV": 0.52}], "parts_alone": {"C_i": {"stable_charges_in_HSE06": [1, 0, -1, -2], "charge_transition_levels": [{"transition": "(+1/0)", "above_valence_band_eV": {"HSE06": 1.1, "r2SCAN": 0.59, "r2SCAN_in_the_large_cell": 0.58}, "below_conduction_band_in_HSE06_eV": 4.21}, {"transition": "(0/-1)", "above_valence_band_eV": {"HSE06": 4.23, "r2SCAN": 3.67, "r2SCAN_in_the_large_cell": 3.65}, "below_conduction_band_in_HSE06_eV": 1.08}, {"transition": "(-1/-2)", "above_valence_band_eV": {"HSE06": 5.27, "r2SCAN": 4.73, "r2SCAN_in_the_large_cell": 4.67}, "below_conduction_band_in_HSE06_eV": 0.03}]}}, "states": [{"method": "HSE06, with r²SCAN's change to the finer mesh in its energy", "charge": 2, "stable_for_fermi_levels_eV": null, "net_spin_μB": 0, "structure": "One C lies 0.71 Å from a 4-fold site of C, with 3 C at 1.33 to 1.41 Å. One C lies 0.90 Å from a 4-fold site of C, with 4 C at 1.31 to 1.62 Å. Those two atoms are 1.97 Å apart. Of the host's other atoms, these have drawn apart: C–C from 1.54 to 2.41 Å, C–C from 1.54 to 2.30 Å and C–C from 1.54 to 2.01 Å.", "energy_eV": {"HSE06": -485.722}, "of_which_Kumagai_Oba_correction_eV": 1.508}, {"method": "HSE06, with r²SCAN's change to the finer mesh in its energy", "charge": 1, "stable_for_fermi_levels_eV": [0.0, 0.32], "net_spin_μB": 1, "structure": "One C lies 0.97 Å from a 4-fold site of C, with 3 C at 1.33 to 1.35 Å. One C lies 0.97 Å from a 4-fold site of C, with 3 C at 1.33 to 1.35 Å. Those two atoms are 1.35 Å apart. Of the host's other atoms, these have drawn apart: C–C from 1.54 to 2.41 Å and C–C from 1.54 to 2.41 Å. Its largest moments, in μB, are 0.29 on C and 0.29 on C.", "energy_eV": {"HSE06": -486.312}, "of_which_Kumagai_Oba_correction_eV": 0.46, "nearest_atoms": ["C 0.00 -0.48 0.48", "C 0.00 0.48 -0.48", "C -0.73 0.20 -1.55", "C 0.74 1.55 -0.20", "C 0.74 -0.20 1.55", "C -0.74 -1.55 0.20", "C -1.63 -0.64 -0.64", "C 1.63 0.64 0.64", "C -0.39 2.31 0.53", "C 0.39 -2.31 -0.53", "C -0.39 0.53 2.31", "C 0.39 -0.53 -2.31"], "next_state_found": {"method": "HSE06, with r²SCAN's change to the finer mesh in its energy", "higher_by_eV": {"HSE06": 0.18}, "net_spin_μB": 1, "structure": "One C lies 0.80 Å from a 4-fold site of C, with 3 C at 1.35 to 1.39 Å. One C lies 0.97 Å from a 4-fold site of C, with 4 C at 1.39 to 1.72 Å. One C lies 0.83 Å from a 4-fold site of C, with 3 C at 1.33 to 1.36 Å. A 4-fold site of C is empty, 1.38 Å from the C, 1.04 Å from the C and 1.46 Å from the C. Of the host's other atoms, these have drawn together: C–C from 2.52 to 1.52 Å. Of the host's other atoms, these have drawn apart: C–C from 1.54 to 2.35 Å, C–C from 1.54 to 2.44 Å and C–C from 1.54 to 2.39 Å. Its largest moments, in μB, are 0.33 on C and 0.25 on C."}}, {"method": "HSE06, with r²SCAN's change to the finer mesh in its energy", "charge": 0, "stable_for_fermi_levels_eV": [0.32, 4.78], "net_spin_μB": 0, "structure": "One C lies 0.82 Å from a 4-fold site of C, with 3 C at 1.28 to 1.40 Å. One C lies 0.97 Å from a 4-fold site of C, with 4 C at 1.39 to 1.74 Å. One C lies 0.86 Å from a 4-fold site of C, with 3 C at 1.28 to 1.37 Å. A 4-fold site of C is empty, 1.37 Å from the C, 1.04 Å from the C and 1.45 Å from the C. Of the host's other atoms, these have drawn together: C–C from 2.52 to 1.53 Å. Of the host's other atoms, these have drawn apart: C–C from 1.54 to 2.35 Å, C–C from 1.54 to 2.44 Å and C–C from 1.54 to 2.39 Å.", "energy_eV": {"HSE06": -485.992}, "of_which_Kumagai_Oba_correction_eV": 0, "nearest_atoms": ["C 1.12 0.14 0.73", "C -0.79 -0.63 0.08", "C -0.72 0.30 -0.80", "C -0.12 -0.50 1.23", "C -0.17 1.53 -0.57", "C -1.58 -1.72 -0.22", "C 0.92 1.49 0.51", "C -1.54 0.02 -1.90", "C 2.20 -0.01 1.78", "C 1.41 -0.71 -0.76", "C -2.48 -0.83 -1.05", "C -1.31 0.27 1.88", "C -1.38 2.15 0.07"], "next_state_found": {"method": "HSE06, with r²SCAN's change to the finer mesh in its energy", "higher_by_eV": {"HSE06": 0.03}, "net_spin_μB": 0, "structure": "One C lies 0.99 Å from a 4-fold site of C, with 3 C at 1.28 to 1.34 Å. One C lies 0.99 Å from a 4-fold site of C, with 3 C at 1.28 to 1.34 Å. Those two atoms are 1.28 Å apart. Of the host's other atoms, these have drawn apart: C–C from 1.54 to 2.41 Å and C–C from 1.54 to 2.41 Å."}}, {"method": "HSE06, with r²SCAN's change to the finer mesh in its energy", "charge": -1, "stable_for_fermi_levels_eV": [4.78, 5.3], "net_spin_μB": 1, "structure": "One C lies 0.83 Å from a 4-fold site of C, with 3 C at 1.28 to 1.40 Å. One C lies 0.87 Å from a 4-fold site of C, with 3 C at 1.36 to 1.43 Å. One C lies 0.83 Å from a 4-fold site of C, with 3 C at 1.28 to 1.38 Å. A 4-fold site of C is empty, 1.34 Å from the C, 1.21 Å from the C and 1.41 Å from the C. Of the host's other atoms, these have drawn together: C–C from 2.52 to 1.53 Å. Of the host's other atoms, these have drawn apart: C–C from 1.54 to 2.37 Å, C–C from 1.54 to 2.44 Å and C–C from 1.54 to 2.41 Å. Its largest moments, in μB, are 0.35 on C and 0.30 on C.", "energy_eV": {"HSE06": -481.207}, "of_which_Kumagai_Oba_correction_eV": 0.173, "nearest_atoms": ["C 1.09 0.21 0.90", "C -0.76 -0.65 0.03", "C -0.71 0.27 -0.86", "C -0.11 -0.50 1.20", "C 0.90 1.49 0.48", "C -0.16 1.50 -0.62", "C -1.57 -1.73 -0.28", "C -1.54 -0.01 -1.96", "C 2.19 -0.01 1.78", "C 1.39 -0.83 -1.04", "C -2.47 -0.85 -1.11", "C -1.35 0.26 1.83", "C 1.35 -0.82 2.75"], "next_state_found": {"method": "HSE06", "higher_by_eV": {"HSE06": 0.39}, "net_spin_μB": 1, "structure": "One C lies 0.93 Å from a 4-fold site of C, with 4 C at 1.38 to 1.54 Å. One C lies 0.83 Å from a 4-fold site of C, with 3 C at 1.28 to 1.40 Å. One C lies 0.87 Å from a 4-fold site of C, with 3 C at 1.28 to 1.38 Å. A 4-fold site of C is empty, 1.09 Å from the C, 1.36 Å from the C and 1.42 Å from the C. Of the host's other atoms, these have drawn together: C–C from 2.52 to 1.54 Å. Of the host's other atoms, these have drawn apart: C–C from 1.54 to 2.40 Å, C–C from 1.54 to 2.37 Å, C–C from 1.54 to 2.15 Å and C–C from 1.54 to 2.45 Å. Its largest moments, in μB, are 0.38 on C and 0.30 on C."}}, {"method": "HSE06, with r²SCAN's change to the finer mesh in its energy", "charge": -2, "stable_for_fermi_levels_eV": null, "net_spin_μB": 0, "structure": "One C lies 0.83 Å from a 4-fold site of C, with 3 C at 1.30 to 1.40 Å. One C lies 0.83 Å from a 4-fold site of C, with 3 C at 1.30 to 1.40 Å. One C lies 0.73 Å from a 4-fold site of C, with 3 C at 1.30 to 1.40 Å. A 4-fold site of C is empty, 1.32 Å from the C, 1.32 Å from the C and 1.41 Å from the C. Of the host's other atoms, these have drawn together: C–C from 2.52 to 1.52 Å. Of the host's other atoms, these have drawn apart: C–C from 1.54 to 2.42 Å, C–C from 1.54 to 2.42 Å, C–C from 1.54 to 2.42 Å and C–C from 1.54 to 2.06 Å.", "energy_eV": {"HSE06": -475.555}, "of_which_Kumagai_Oba_correction_eV": 0.942}], "search": {"charges_tried": [-2, -1, 0, 1, 2], "r2SCAN_relaxations_in_the_small_cell": 292, "r2SCAN_relaxations_in_the_main_cell": 27, "HSE06_relaxations": 17}, "host_crystal": {"lattice": "relaxed in r²SCAN", "primitive_cell_Å": ["0.0000 1.7800 -1.7800", "-1.7800 -1.7800 0.0000", "0.0000 1.7800 1.7800"], "atoms_Å": ["C -1.3350 0.4450 -1.3350", "C -0.4450 1.3350 1.3350"], "static_permittivity_in_r2SCAN_xx_yy_zz": [5.8, 5.8, 5.8], "supercells": {"small": {"atoms": 96, "nearest_image_Å": 8.7}, "main": {"atoms": 216, "nearest_image_Å": 10.7, "matrix": [[-3, 0, 3], [-3, 0, -3], [-3, -6, -3]], "k_point": [0.23, -0.23, -0.25]}, "large": {"atoms": 512, "nearest_image_Å": 14.2}}}, "notes_on_the_results": {"notes_with_values_in_HSE06_unless_they_name_another_method": ["C_i(0) has another spin within 0.1 eV, so its spin is undecided."]}, "run_times": ["search of many r²SCAN relaxations, four at a time, in the small cell, 8 runs (97 to 98 atoms): 405 to 778 s each on 16 vCPUs (AMD EPYC).", "r²SCAN relaxation, in the main cell, 28 runs: 29 to 136 s each on 8 vCPUs (AMD EPYC).", "HSE06 band edges, in the primitive cell (2 atoms): 8 s on 32 vCPUs (AMD EPYC).", "r²SCAN band edges, in the primitive cell, 2 runs (2 atoms): 6 to 27 s each on 32 vCPUs (AMD EPYC).", "HSE06 relaxation, in the main cell, 18 runs: 4 to 15 s each on one H100.", "r²SCAN single point, in the main cell on 2×2×2 k-points, 21 runs: 31 to 102 s each on 16 vCPUs (AMD EPYC).", "r²SCAN single point, in the main cell, 10 runs: 21 to 61 s each on 8 vCPUs (AMD EPYC).", "r²SCAN relaxation, in the large cell: 44 s on 32 vCPUs (AMD EPYC).", "r²SCAN relaxation, in the large cell, 3 runs: 6 to 8 s each on one H100."]}